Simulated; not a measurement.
{"formula": "CsB3O5", "space_group": "P2_12_12_1", "property": "elastic stiffness", "method": {"name": "r²SCAN, from the stresses under strains of about 1% with the atoms relaxed, at 0 K", "program": "dft", "known_error": "In our tests of r²SCAN on semiconductors and insulators without moments, the bulk modulus was typically 6% from the measured one (167 crystals), and the shear modulus 4%, mostly too high (57)."}, "notes": ["The constants are the independent ones, in Voigt's notation, with x along a and y in the plane of a and b.", "The first three moduli are a polycrystal's, as Hill's means of Reuss's and Voigt's bounds, and they give the sound speeds and the Debye temperature. The hydrostatic bulk modulus is a single crystal's, in the limit of zero pressure. The minimum conductivity is Cahill's estimate of what vibrations alone would carry in the same solid fully disordered, at high temperature, and isn't the crystal's.", "An elastically stable crystal can still have unstable vibrations.", "The remaining notes are on the crystal's structure and ground state.", "The gap in r²SCAN is typically 20 to 30% too narrow, by our tests."], "caution": "Some of these results are doubtful; see the notes after them.", "structure": {"cell": {"a": 6.047, "b": 8.48, "c": 9.599}, "sites": [["Cs", "4a", 0.0072, 0.2359, 0.1326], ["B", "4a", 0.0306, 0.9255, 0.8038], ["B", "4a", 0.071, 0.1472, 0.6445], ["B", "4a", 0.2364, 0.6275, 0.033], ["O", "4a", 0.0447, 0.7697, 0.7745], ["O", "4a", 0.0891, 0.5619, 0.944], ["O", "4a", 0.1277, 0.4804, 0.6026], ["O", "4a", 0.1682, 0.03, 0.7387], ["O", "4a", 0.2502, 0.2159, 0.5608]], "relaxed_in": "r²SCAN", "starting_structure": "a measured one from the Crystallography Open Database"}, "values": {"bulk_modulus_GPa": 29.9, "shear_modulus_GPa": 12.8, "young_modulus_GPa": 33.5, "poisson_ratio": 0.31, "elastically_stable": true, "elastic_constants_GPa": {"C11": 39.4, "C12": 6.2, "C13": 31.4, "C22": 101, "C23": 19.8, "C33": 29.3, "C44": 31.9, "C55": 23.6, "C66": 20.3}, "density_g_per_cm3": 3.31, "hydrostatic_bulk_modulus_GPa": 28.3, "bulk_modulus_bounds_GPa": [28.3, 31.6], "shear_modulus_bounds_GPa": [2.9, 22.7], "universal_anisotropy_index": 34, "bulk_over_shear_modulus": 2.34, "young_moduli_along_x_y_z_GPa": [3.2, 48.5, 2.1], "linear_compressibilities_along_x_y_z_per_TPa": [-5.08, 2.83, 37.7], "longitudinal_sound_speed_km_per_s": 3.77, "transverse_sound_speed_km_per_s": 1.96, "mean_sound_speed_km_per_s": 2.2, "debye_temperature_K": 274, "minimum_lattice_thermal_conductivity_W_per_m_K": 0.75}, "measured": ["Measured: density 3.357 g/cm³ (single crystal).", "Measured: density 3.357 g/cm³ (single crystal, calculated from X-ray cell)."], "ground_state": {"method": "r²SCAN", "program": "dft", "energy_above_hull_meV_per_atom": 0, "magnetic_order": "none"}, "notes_on_the_results": {"notes": ["The crystal is so anisotropic that its polycrystal's shear modulus, and what follows from that, is only a rough guide. The stiffness against a strain in the proportions ε₁ = −0.8, ε₂ = −0.1, ε₃ = 1 is so near zero that a small error could make the crystal unstable.", "With so soft a strain, the shear modulus, and all that follows from that, is rough."]}, "run_times": {"this_property": ["r²SCAN relaxation in a fixed cell for the elastic constants, 7 runs (36 atoms, 54 k-points): from 15 s (1 step) to 61 s (6 steps) on 16 vCPUs, summing to 5.0 min."]}}